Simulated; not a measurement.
{"material": "Ca(001) on HfSiO₄(100) (zircon structure)", "family": "metal films on ceramics with which they would react", "design": {"metal": "Ca(001)", "substrate": "HfSiO4(100)"}, "interface": "Ca(001) on HfSiO₄(100) (zircon structure)", "metal_structure": "fcc", "model": "A clean film on a clean face, at 0 K. It is strained to a common cell with at least six of its atoms to a layer, and never to a smaller one or a multiple of that, even where the two lattices match, so it usually meets the face at many different sites. The work of adhesion is the work to part them, or twice the metal's surface energy if that is less. The contact angle follows from it by the Young–Dupré equation.", "method": "r²SCAN+rVV10 with PAW at 450 eV, in the DFT code. The learned potential PET-MAD searched for the face's reconstruction and the film's placing, and DFT relaxed the lowest that it found, with the ceramic's lower half held and the film's outer layers rigid. There is no dipole correction. Each material's crystal and surface energy, and an insulator's band edges, were calculated once beforehand, and aren't among this design's timed runs.", "check_against_measurements": {"summary": "This method failed its check. On 45 pairs that would react, changes in the work of adhesion were 1.3 J/m² from those of liquid drops, mostly read at second hand, where 0.45 was allowed and predicting none gives 0.94. Under half of the large changes had the right sign. The drops' works were divided by 0.78, for temperature. A real drop lies on the products of its reaction, while this film lies on the unreacted crystal. The angle was not scored, and the height and any barrier are unchecked.", "properties": {}}, "warnings": ["To fit the cell, the film is strained by over 7% in one direction, far more than a thick film would hold. The work to part is that strained film's, while the metal's surface energy, which sets the contact angle and caps the work of adhesion, is the unstrained one."], "caution": "Some of these results are doubtful; see the notes after them.", "work_of_adhesion_J_per_m2": 1.1, "work_to_part_J_per_m2": 1.2, "work_to_part_before_sides_relax_J_per_m2": 1.81, "work_to_part_by_PET_MAD_J_per_m2": 1.13, "given_back_as_sides_relax_J_per_m2": {"film": 0.13, "ceramic": 0.48}, "contact_angle_degrees": 0, "metal_surface_energy_J_per_m2": 0.55, "ceramic_surface_energy_mean_of_both_faces_J_per_m2": 1.37, "first_layer_above_highest_ceramic_atom_angstrom": 1.47, "first_layer_to_nearest_ceramic_atom": {"Ca–O": {"least_angstrom": 2.36, "mean_angstrom": 2.47, "film_atoms": 8, "film_atoms_near_the_least": 8, "near_means_within_angstrom": 0.35}, "Ca–Hf": {"least_angstrom": 3.2, "mean_angstrom": 3.36, "film_atoms": 8, "film_atoms_near_the_least": 8, "near_means_within_angstrom": 0.35}, "Ca–Si": {"least_angstrom": 3.1, "mean_angstrom": 3.3, "film_atoms": 8, "film_atoms_near_the_least": 6, "near_means_within_angstrom": 0.35}}, "in_the_top_angstrom_of_a_cell_of_the_bare_face": "2 O", "area_angstrom2": 117.5, "film_principal_strains": [0.0385, -0.0811], "angle_as_laid_between_film_shortest_in_plane_bond_and_face_shortest_repeat_degrees": 23.8, "k_mesh": [3, 2, 1], "electron_barrier_with_HSE06_edges_eV": 1.44, "ceramic_HSE06_gap_on_its_mesh_eV": 7.3, "barrier_range_over_the_middle_atoms_eV": 0.4, "barrier_definition": "The bulk's HSE06 conduction edge, lined up on the electrostatic potential at the slab's middle atoms, less the slab's r²SCAN+rVV10 Fermi level. The range is the span of those atoms' line-ups. That span is between single sites of a thin, relaxed slab, and isn't the mean's error. In 173 test designs the innermost atoms alone moved the mean by at most about 0.25 eV.", "bulk_HSE06_and_r2SCAN_edges_seconds_on_16_CPUs": 36, "structure_relaxed_by_PET_MAD": {"cell_angstrom": [[5.964, 6.567, 0.0], [-11.928, 6.567, 0.0], [0.0, 0.0, 30.207]], "elements": ["O", "O", "O", "O", "O", "O", "Hf", "Hf", "Hf", "Si", "Si", "Si", "O", "O", "O", "O", "O", "O", "Hf", "Hf", "Hf", "Si", "Si", "Si", "O", "O", "O", "O", "O", "O", "O", "O", "O", "O", "O", "O", "O", "O", "O", "O", "O", "O", "Hf", "Hf", "Hf", "Si", "Si", "Si", "O", "O", "O", "O", "O", "O", "Hf", "Hf", "Hf", "Si", "Si", "Si", "O", "O", "O", "O", "O", "O", "O", "O", "O", "O", "O", "O", "O", "O", "O", "O", "O", "O", "Hf", "Hf", "Hf", "O", "O", "O", "Si", "Si", "Si", "O", "O", "O", "Hf", "Hf", "Hf", "Si", "Si", "Si", "O", "O", "O", "O", "O", "O", "O", "O", "O", "O", "O", "O", "Ca", "Ca", "Ca", "Ca", "Ca", "Ca", "Ca", "Ca", "Ca", "Ca", "Ca", "Ca", "Ca", "Ca", "Ca", "Ca", "Ca", "Ca", "Ca", "Ca", "Ca", "Ca", "Ca", "Ca", "Ca", "Ca", "Ca", "Ca", "Ca", "Ca", "Ca", "Ca"], "positions_angstrom": [[-3.484, 8.208, 5.5], [-9.448, 8.208, 5.5], [2.48, 8.208, 5.5], [-8.445, 4.925, 5.5], [3.483, 4.925, 5.5], [-2.481, 4.925, 5.5], [-6.773, 4.925, 6.723], [-6.773, 11.491, 6.723], [-0.808, 4.925, 6.723], [-2.275, 8.208, 6.557], [-8.239, 8.208, 6.557], [-2.275, 1.642, 6.557], [-1.126, 9.391, 6.553], [-7.09, 9.391, 6.553], [-1.126, 2.825, 6.553], [-1.126, 7.025, 6.553], [-7.09, 7.025, 6.553], [4.838, 7.025, 6.553], [-5.156, 8.208, 6.723], [0.808, 1.642, 6.723], [0.808, 8.208, 6.723], [-3.69, 11.491, 6.557], [2.274, 4.925, 6.557], [-3.69, 4.925, 6.557], [-10.803, 6.108, 6.553], [1.126, 6.108, 6.553], [-4.838, 6.108, 6.553], [-4.839, 10.308, 6.553], [1.126, 3.742, 6.553], [-4.839, 3.742, 6.553], [-3.259, 8.208, 7.901], [-9.224, 8.208, 7.901], [2.705, 8.208, 7.901], [-8.669, 4.925, 7.901], [3.259, 4.925, 7.901], [-2.705, 4.925, 7.901], [-6.311, 4.925, 8.747], [-6.311, 11.492, 8.747], [-0.346, 4.925, 8.747], [-5.618, 8.208, 8.747], [0.346, 1.642, 8.747], [0.346, 8.208, 8.747], [-3.728, 8.208, 9.956], [-9.692, 8.208, 9.956], [2.237, 8.208, 9.956], [-5.218, 11.492, 9.956], [0.746, 4.925, 9.956], [-5.218, 4.925, 9.956], [-10.108, 6.139, 9.956], [1.82, 6.139, 9.956], [-4.144, 6.139, 9.956], [-4.144, 10.277, 9.956], [1.82, 3.711, 9.956], [-4.144, 3.711, 9.956], [-8.201, 4.925, 9.956], [3.728, 4.925, 9.956], [-2.236, 4.925, 9.956], [-0.745, 8.208, 9.956], [-6.71, 8.208, 9.956], [-0.745, 1.642, 9.956], [-1.82, 9.423, 9.956], [-7.784, 9.423, 9.956], [-1.82, 2.856, 9.956], [-1.82, 6.994, 9.956], [-7.784, 6.994, 9.956], [4.144, 6.994, 9.956], [-6.255, 4.921, 11.203], [-6.238, 11.485, 11.23], [-0.308, 4.95, 11.196], [-5.69, 8.217, 11.232], [0.293, 1.647, 11.203], [0.306, 8.187, 11.197], [-3.332, 8.207, 12.067], [-9.256, 8.169, 12.09], [2.662, 8.239, 12.109], [-8.632, 4.97, 12.089], [3.336, 4.923, 12.066], [-2.663, 4.897, 12.108], [-6.701, 4.886, 13.204], [-6.704, 11.519, 13.258], [-0.75, 4.945, 13.212], [-1.141, 9.422, 13.23], [-7.156, 9.41, 13.426], [-1.191, 2.869, 13.493], [-2.258, 8.251, 13.265], [-8.231, 8.166, 13.336], [-2.28, 1.636, 13.371], [-1.196, 7.003, 13.404], [-7.113, 6.968, 13.443], [4.788, 7.004, 13.333], [-5.22, 8.186, 13.263], [0.736, 1.684, 13.207], [0.752, 8.191, 13.212], [-3.696, 11.537, 13.336], [2.26, 4.881, 13.264], [-3.681, 4.932, 13.375], [-10.774, 6.17, 13.438], [1.207, 6.135, 13.399], [-4.784, 6.131, 13.338], [-4.771, 10.295, 13.418], [1.139, 3.716, 13.227], [-4.77, 3.699, 13.497], [-3.271, 8.265, 14.544], [-9.265, 8.184, 14.6], [2.616, 8.209, 14.612], [-8.625, 4.96, 14.599], [3.279, 4.873, 14.54], [-2.602, 4.93, 14.606], [-1.966, 16.273, 15.973], [-4.763, 13.551, 16.115], [-9.913, 12.877, 15.95], [-7.149, 16.47, 16.03], [-10.769, 16.356, 16.026], [-13.904, 13.403, 15.948], [-13.085, 19.317, 16.104], [-3.97, 10.002, 15.973], [-5.25, 8.151, 18.986], [-2.967, 13.112, 19.237], [-6.648, 11.523, 18.986], [-4.463, 16.398, 18.975], [-8.224, 14.732, 19.111], [-11.918, 13.111, 19.109], [-9.64, 18.072, 19.104], [-13.398, 16.396, 18.975], [-1.848, 15.575, 21.932], [-5.576, 13.933, 21.932], [-9.303, 12.292, 21.932], [-7.067, 17.216, 21.932], [-10.794, 15.575, 21.932], [-14.522, 13.933, 21.932], [-12.285, 18.858, 21.932], [-4.085, 10.65, 21.932], [-5.203, 8.187, 24.707], [-2.966, 13.112, 24.707], [-6.694, 11.471, 24.707], [-4.457, 16.396, 24.707], [-8.185, 14.754, 24.707], [-11.912, 13.112, 24.707], [-9.676, 18.037, 24.707], [-13.404, 16.396, 24.707]]}, "structure_relaxed_by_DFT": {"cell_angstrom": [[5.964, 6.567, 0.0], [-11.928, 6.567, 0.0], [0.0, 0.0, 30.207]], "elements": ["O", "O", "O", "O", "O", "O", "Hf", "Hf", "Hf", "Si", "Si", "Si", "O", "O", "O", "O", "O", "O", "Hf", "Hf", "Hf", "Si", "Si", "Si", "O", "O", "O", "O", "O", "O", "O", "O", "O", "O", "O", "O", "O", "O", "O", "O", "O", "O", "Hf", "Hf", "Hf", "Si", "Si", "Si", "O", "O", "O", "O", "O", "O", "Hf", "Hf", "Hf", "Si", "Si", "Si", "O", "O", "O", "O", "O", "O", "O", "O", "O", "O", "O", "O", "O", "O", "O", "O", "O", "O", "Hf", "Hf", "Hf", "O", "O", "O", "Si", "Si", "Si", "O", "O", "O", "Hf", "Hf", "Hf", "Si", "Si", "Si", "O", "O", "O", "O", "O", "O", "O", "O", "O", "O", "O", "O", "Ca", "Ca", "Ca", "Ca", "Ca", "Ca", "Ca", "Ca", "Ca", "Ca", "Ca", "Ca", "Ca", "Ca", "Ca", "Ca", "Ca", "Ca", "Ca", "Ca", "Ca", "Ca", "Ca", "Ca", "Ca", "Ca", "Ca", "Ca", "Ca", "Ca", "Ca", "Ca"], "positions_angstrom": [[-3.484, 8.208, 5.5], [-9.448, 8.208, 5.5], [2.48, 8.208, 5.5], [-8.445, 4.925, 5.5], [3.483, 4.925, 5.5], [-2.481, 4.925, 5.5], [-6.773, 4.925, 6.723], [-6.773, 11.491, 6.723], [-0.808, 4.925, 6.723], [-2.275, 8.208, 6.557], [-8.239, 8.208, 6.557], [-2.275, 1.642, 6.557], [-1.126, 9.391, 6.553], [-7.09, 9.391, 6.553], [-1.126, 2.825, 6.553], [-1.126, 7.025, 6.553], [-7.09, 7.025, 6.553], [4.838, 7.025, 6.553], [-5.156, 8.208, 6.723], [0.808, 1.642, 6.723], [0.808, 8.208, 6.723], [-3.69, 11.491, 6.557], [2.274, 4.925, 6.557], [-3.69, 4.925, 6.557], [-10.803, 6.108, 6.553], [1.126, 6.108, 6.553], [-4.838, 6.108, 6.553], [-4.839, 10.308, 6.553], [1.126, 3.742, 6.553], [-4.839, 3.742, 6.553], [-3.259, 8.208, 7.901], [-9.224, 8.208, 7.901], [2.705, 8.208, 7.901], [-8.669, 4.925, 7.901], [3.259, 4.925, 7.901], [-2.705, 4.925, 7.901], [-6.311, 4.925, 8.747], [-6.311, 11.492, 8.747], [-0.346, 4.925, 8.747], [-5.618, 8.208, 8.747], [0.346, 1.642, 8.747], [0.346, 8.208, 8.747], [-3.728, 8.208, 9.956], [-9.692, 8.208, 9.956], [2.237, 8.208, 9.956], [-5.218, 11.492, 9.956], [0.746, 4.925, 9.956], [-5.218, 4.925, 9.956], [-10.108, 6.139, 9.956], [1.82, 6.139, 9.956], [-4.144, 6.139, 9.956], [-4.144, 10.277, 9.956], [1.82, 3.711, 9.956], [-4.144, 3.711, 9.956], [-8.201, 4.925, 9.956], [3.728, 4.925, 9.956], [-2.236, 4.925, 9.956], [-0.745, 8.208, 9.956], [-6.71, 8.208, 9.956], [-0.745, 1.642, 9.956], [-1.82, 9.423, 9.956], [-7.784, 9.423, 9.956], [-1.82, 2.856, 9.956], [-1.82, 6.994, 9.956], [-7.784, 6.994, 9.956], [4.144, 6.994, 9.956], [-6.277, 4.92, 11.171], [-6.265, 11.48, 11.19], [-0.329, 4.941, 11.16], [-5.663, 8.22, 11.19], [0.314, 1.647, 11.171], [0.33, 8.192, 11.16], [-3.315, 8.214, 12.015], [-9.24, 8.171, 12.039], [2.674, 8.248, 12.052], [-8.651, 4.96, 12.039], [3.316, 4.915, 12.015], [-2.672, 4.882, 12.052], [-6.728, 4.877, 13.234], [-6.726, 11.522, 13.272], [-0.768, 4.946, 13.215], [-1.144, 9.42, 13.151], [-7.158, 9.425, 13.349], [-1.187, 2.872, 13.426], [-2.243, 8.241, 13.22], [-8.21, 8.172, 13.289], [-2.263, 1.637, 13.315], [-1.198, 6.988, 13.291], [-7.109, 6.967, 13.36], [4.773, 6.991, 13.237], [-5.201, 8.173, 13.273], [0.765, 1.683, 13.235], [0.768, 8.18, 13.214], [-3.716, 11.523, 13.289], [2.244, 4.887, 13.22], [-3.7, 4.925, 13.314], [-10.782, 6.161, 13.36], [1.199, 6.14, 13.287], [-4.771, 6.138, 13.238], [-4.769, 10.271, 13.346], [1.145, 3.708, 13.154], [-4.775, 3.69, 13.424], [-3.259, 8.237, 14.487], [-9.25, 8.181, 14.54], [2.627, 8.203, 14.541], [-8.639, 4.946, 14.539], [3.261, 4.892, 14.486], [-2.626, 4.923, 14.541], [-1.986, 16.313, 15.952], [-4.798, 13.504, 16.131], [-9.86, 12.936, 15.954], [-7.109, 16.42, 16.011], [-10.762, 16.413, 16.001], [-13.989, 13.323, 15.95], [-13.087, 19.326, 16.126], [-3.967, 9.948, 15.955], [-5.302, 8.125, 18.938], [-2.972, 13.116, 19.266], [-6.6, 11.539, 18.941], [-4.447, 16.405, 18.974], [-8.249, 14.731, 19.106], [-11.92, 13.116, 19.076], [-9.616, 18.068, 19.108], [-13.418, 16.398, 18.968], [-1.851, 15.578, 21.894], [-5.578, 13.936, 21.894], [-9.306, 12.294, 21.894], [-7.069, 17.219, 21.894], [-10.797, 15.578, 21.894], [-14.524, 13.936, 21.894], [-12.288, 18.861, 21.894], [-4.087, 10.653, 21.894], [-5.206, 8.19, 24.668], [-2.969, 13.115, 24.668], [-6.697, 11.474, 24.668], [-4.46, 16.398, 24.668], [-8.188, 14.757, 24.668], [-11.915, 13.115, 24.668], [-9.679, 18.04, 24.668], [-13.406, 16.398, 24.668]]}, "work_of_adhesion_is_capped": "The calculated work to part is larger than the metal's own work of cohesion, so the work of adhesion is the latter. The work to part is the interface's, and a margin of under about 0.1 J/m² doesn't settle which would break first.", "notes_on_the_results": {"warnings": ["The first layer's atoms have moved sideways against one another by 0.8 Å in rms, so that layer has turned or rearranged under the rest of the film, and the results are for that structure. In PET-MAD this placing takes 1.13 J/m² to part, against a median of 1.11 for all 16.", "By PET-MAD's energies of known phases, these two would react, by 0.67 eV an atom. This is their contact before any new phase has grown."]}, "run_times": ["search of a film's placings with PET-MAD (140 atoms): 172 s on 16 vCPUs (AMD EPYC).", "r²SCAN+rVV10 relaxation of a slab, 5 runs (32 to 140 atoms): 19 to 892 s each on 16 vCPUs (AMD EPYC, Intel Xeon).", "r²SCAN+rVV10 levels of a slab (140 atoms): 74 s on 16 vCPUs (AMD EPYC)."]}